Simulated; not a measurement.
{"formula": "MgV4S8", "space_group": "F-43m", "property": "orbital make-up of the electronic states", "method": {"name": "r²SCAN, with Löwdin's projections of the states", "program": "our DFT code", "known_error": "In our tests on 61 crystals, our DFT code and VASP agreed within 0.05 eV on a centre and 1 point on a share nine times in ten, but another choice of orbitals often changes a share by 10 to 60% of itself, and typically moves a centre by 0.1 eV, or by 0.3 for an early metal's d and 0.7 for a metal's p."}, "notes": ["Our DFT code projects the states on free atoms' orbitals, made orthogonal by Löwdin's method, and our own script averages over energy, so counts and shares are approximate.", "A shell's centre is the mean energy of the middle 80% of its filled states, over all its element's atoms, and its marks are the means around their 10% and 90% points. Its count includes its share of the bonds, so a formally empty shell has one too.", "Energies are from the valence-band top, and states are counted down to −17 eV. A shell may have gaps between its marks, so its centre is a mean and needn't be a level. Weight in a distant band can pull a mark far out, and the centre too.", "The shares of the highest filled and the lowest empty state are means over any states that are degenerate with them. Those within 0.3 eV can differ, since a flatter band nearby can outweigh that state.", "The rest of the states lies in shells that aren't named, such as most elements' outer s, or in no orbital, as between the atoms. Most metals' empty p shells aren't projected on, so their neighbours' counts and shares take in part of that weight.", "The remaining notes are on the crystal's structure and ground state.", "r²SCAN can choose the wrong magnetic order, or give one to a crystal that really has none."], "caution": "The crystal's structure or ground state is in some doubt; see the notes after the results.", "structure": {"cell": {"a": 9.869}, "sites": [["Mg", "4a", 0, 0, 0], ["V", "16e", 0.3888, 0.3888, 0.3888], ["S", "16e", 0.1388, 0.1388, 0.1388], ["S", "16e", 0.6246, 0.6246, 0.6246]], "relaxed_in": "r²SCAN", "starting_structure": "a calculated one from the Materials Project"}, "values": {"filled_shells": {"V 3d": {"electrons_per_atom": 3.7, "centre_eV": -2.13, "lower_mark_eV": -5.7, "upper_mark_eV": -0.2}, "S 3p": {"electrons_per_atom": 4.7, "centre_eV": -2.92, "lower_mark_eV": -4.7, "upper_mark_eV": -1.0}}, "shares_within_0.3_eV_of_the_valence_band_top_percent": {"V 3d": 70, "S 3p": 27, "the rest": 3}, "shares_within_0.3_eV_of_the_conduction_band_bottom_percent": {"V 3d": 84, "S 3p": 14, "the rest": 2}, "shares_of_the_highest_filled_state_percent": {"V 3d": 65, "S 3p": 34, "the rest": 1}, "shares_of_the_lowest_empty_state_percent": {"V 3d": 92, "S 3p": 1, "the rest": 7}, "other_spins_edge_below_the_valence_band_top_eV": 0.18, "other_spins_edge_above_the_conduction_band_bottom_eV": 0.08, "top_and_bottom_have_opposite_spins": true}, "ground_state": {"method": "r²SCAN", "program": "our DFT code", "energy_above_hull_meV_per_atom": 11, "magnetic_order": "ferromagnetic"}, "notes_on_the_results": {"notes": ["The remaining notes are on the crystal's structure and ground state.", "Learned potentials relaxed some other structures of this formula and put them higher, and DFT didn't calculate them, so one may still be lower.", "Without a U, the gap in r²SCAN of a compound with moments on an open d shell can be several times too narrow."]}, "run_times": {"this_property": ["Our DFT code, r²SCAN single point with density of states (13 atoms, 5×5×5 k-mesh, 10×10×10 k-mesh for the density of states, spin-polarised): 32 s on 16 vCPUs (AMD EPYC)."]}}